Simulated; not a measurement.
{"formula": "TiCoPdAl", "space_group": "F-43m", "property": "band gap", "method": {"name": "HSE06, without phonons or spin–orbit coupling", "program": "dft", "known_error": "In our tests HSE06 closed several narrow gaps, of up to 0.3 eV, and an optical one of 0.75 eV. A zero can also be false where the real crystal has a lower symmetry."}, "notes": ["The remaining notes are on the crystal's structure and ground state.", "r²SCAN puts the magnetic metals Cr, Fe and Co too low in energy beside many of their compounds, so one that has been made can seem unstable, most of all where that element is among its competing phases.", "r²SCAN can give a metal moments that are too large, or that the real one lacks, and can choose the wrong order."], "caution": "The crystal's structure or ground state is in some doubt; see the notes after the results.", "values": {"band_gap_eV": 0.0}, "structure": {"cell": {"a": 6.056}, "sites": [["Ti", "4a", 0, 0, 0], ["Co", "4c", 0.25, 0.25, 0.25], ["Pd", "4d", 0.75, 0.75, 0.75], ["Al", "4b", 0.5, 0.5, 0.5]], "relaxed_in": "r²SCAN", "starting_structure": "a calculated one from the Open Quantum Materials Database"}, "ground_state": {"method": "r²SCAN", "program": "dft", "energy_above_hull_meV_per_atom": 32, "band_gap_eV": 0.0, "magnetic_order": "antiferromagnetic"}, "notes_on_the_results": {"notes": ["The remaining notes are on the crystal's structure and ground state.", "In its magnetic order, a distortion strains the crystal by up to 1.7%, which is averaged out in the structure that is given."]}, "run_times": {"this_property": ["HSE06 single point with band energies (16 atoms, 75 k-points, bands at 7 k-points, spin-polarised): 91 s on 16 vCPUs (AMD EPYC).", "HSE06 single point (16 atoms, 75 k-points, spin-polarised): 84 s on 16 vCPUs (AMD EPYC).", "Together these used 47 vCPU-minutes."]}}